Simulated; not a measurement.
{"formula": "SrTb2Fe2O7", "space_group": "P4_2/mnm", "property": "band gap", "method": {"name": "HSE06, without phonons or spin–orbit coupling", "program": "our DFT code", "known_error": "In our tests on 44 magnetic insulators of 3d metals, HSE06 missed the measured gap, mostly an edge of absorption, by 0.7 eV on average, and was usually too wide."}, "notes": ["Real 4f levels can lie within the gap, and absorb light below it.", "Excitations within a partly filled d shell can absorb light far below this gap.", "The remaining notes are on the crystal's structure and ground state.", "Tb is calculated as trivalent, with its 4f electrons held in the core, so their moment and levels are left out. Its PAW file is pslibrary's, regenerated with an added f projector that was set by agreement with VASP.", "r²SCAN+U can choose the wrong magnetic order, or give one to a crystal that really has none."], "values": {"band_gap_eV": 3.82, "gap_type": "indirect", "valence_top_at": "R", "conduction_bottom_at": "Γ", "least_direct_gap_eV": 3.96, "least_direct_gap_at": "R", "sizes_of_the_largest_moments_within_atomic_spheres_μB": {"Fe": 3.92}}, "structure": {"cell": {"a": 5.514, "c": 19.5}, "sites": [["Sr", "4f", 0.2396, 0.2396, 0], ["Tb", "8j", 0.2235, 0.2235, 0.183], ["Fe", "8j", 0.2411, 0.2411, 0.4006], ["O", "4e", 0, 0, 0.091], ["O", "4e", 0, 0, 0.3713], ["O", "4g", 0.2918, 0.7082, 0], ["O", "8h", 0, 0.5, 0.1105], ["O", "8j", 0.3118, 0.3118, 0.2899]], "relaxed_in": "r²SCAN+U (U = 2.5 eV on Fe)", "starting_structure": "a calculated one from the Materials Project"}, "ground_state": {"method": "r²SCAN+U", "program": "our DFT code", "energy_above_hull_meV_per_atom": 0, "band_gap_eV": 2.85, "magnetic_order_without_4f_moments": "antiferromagnetic"}, "notes_on_the_results": {"notes": ["The remaining notes are on the crystal's structure and ground state.", "Tb's filled 4f level can really lie above the anions' bands, and narrow the gap greatly. Tb₂O₃'s measured optical gap is 3.8 eV (quoted by Gillen et al., arXiv:1208.0503), while in our test HSE06 gave 5.1 with Tb's 4f shell frozen."]}, "run_times": {"this_property": ["Our DFT code, HSE06 single point with band energies (48 atoms, 16 k-points, bands at 4 k-points, spin-polarised): 15 min on 32 vCPUs (AMD EPYC)."]}}